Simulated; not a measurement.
{"formula": "Ca4Sb2O", "space_group": "I4/mmm", "property": "point defect", "of": {"defect": "Ca vacancy", "site": ["Ca", "4c", 0, 0.5, 0]}, "method": {"name": "r²SCAN+rVV10 supercell at one k-point, searched from several starting structures in PBEsol, corrected for its size, and set against HSE06's band edges", "program": "VASP 6.6.1, with our DFT code for the band edges and the permittivity, and pydefect 0.10.1 for the correction"}, "notes": ["Charges from +4 to −2 were calculated, in a supercell of 49 atoms whose images lie 10.4 Å apart. There, at one mean-value k-point, away from Γ, VASP relaxed 31 defect structures with PBEsol, and then, with r²SCAN+rVV10, the best at each charge that the defect held. A relaxation stops, often at its first step in the second functional, once it is predicted to gain under 4 meV more in the first or 8 meV in the second, and that gain is counted. One that runs out of steps may have up to 50 meV left. The size correction (after Kumagai and Oba) uses a static permittivity of 17 to 33 by axis. Of two sites it is on the one that is lowest at a charge of −2, by 0.36 eV in PBEsol. Its other charges were started only there, and on another site its levels may differ.", "At a charge of 0 or above, the vacancy's holes can bond the anions around it in many ways. So further starting structures brought those anions together, or moved one towards the empty site. The most promising new structures, if any, were also relaxed in r²SCAN+rVV10, and count where it finds them clearly lower. A still lower one isn't ruled out.", "The remaining notes are on the crystal's structure and ground state.", "The gap in r²SCAN+rVV10 is typically 20 to 30% too narrow, by our tests.", "With spin–orbit coupling a gap in r²SCAN+rVV10 is usually too narrow, so it needn't be nearer the real one than the gap without."], "caution": "Some of these results are doubtful; see the notes after them.", "values": {"host_band_gap_eV": 1.54, "stable_charges": [0, -1, -2], "transition_levels": [{"charges": "0/-1", "above_valence_band_eV": 0.01, "below_conduction_band_eV": 1.53, "kind": "shallow acceptor"}, {"charges": "-1/-2", "above_valence_band_eV": 0.05, "below_conduction_band_eV": 1.49, "kind": "shallow acceptor"}], "formation_energy_with_fermi_level_at_valence_band_top_eV": {"0": 1.98, "-1": 1.99, "-2": 2.05}, "formation_energy_with_fermi_level_in_mid_gap_eV": 0.5, "growth_for_these_energies": {"favours_the_defect": "most", "chemical_potentials_from_elements_at_0_K_eV": {"Ca": -2.2}, "in_equilibrium_with": ["elemental Sb", "solid CaO from the Materials Project"]}, "opposite_growth": {"chemical_potentials_from_elements_at_0_K_eV": {"Ca": 0.0}, "in_equilibrium_with": ["elemental Ca"], "adds_to_formation_energy_eV": 2.2}}, "structure": {"cell": {"a": 4.668, "c": 16.212}, "sites": [["Ca", "4c", 0, 0.5, 0], ["Ca", "4e", 0, 0, 0.1651], ["Sb", "4e", 0, 0, 0.3607], ["O", "2a", 0, 0, 0]], "relaxed_in": "r²SCAN+rVV10", "starting_structure": "a measured one from the Crystallography Open Database"}, "ground_state": {"method": "r²SCAN+rVV10", "program": "our DFT code", "energy_above_hull_meV_per_atom": 0, "magnetic_order": "none"}, "notes_on_the_results": {"notes": ["Aligned by the mean electrostatic potential, HSE06's valence-band top lies 0.18 eV below r²SCAN+rVV10's, and its conduction-band bottom 0.15 eV above r²SCAN+rVV10's, whose gap is 1.21 eV with the supercell's settings. These values leave out spin–orbit coupling, which narrows the ground state's gap by 0.18 eV. Unless it is said below, a deep level stays put while those edges move, so its depth changes by that edge's shift.", "The level (0/−1) is shallow: no deeper state of its hole was found by a search that began in PBEsol, and a hydrogen-like model with a calculated band mass of 0.44 free-electron masses binds it by roughly 0.013 eV. The level (−1/−2) is shallow: no deeper state of its hole was found by a search that began in PBEsol, and a hydrogen-like model with a calculated band mass of 0.44 free-electron masses binds it by roughly 0.052 eV.", "At a charge of −2, its 2 nearest O (at first 2.33 Å away) move about 0.1 Å outwards.", "These numbers aren't settled, and are only for information. With the Fermi level at the valence-band top, the formation energy came out at 3.90 eV at a charge of +4.", "With the Fermi level at the valence-band top, the formation energy is 3.49 eV at a charge of +3, 3.35 eV at +2 and 4.13 eV at +1. By these runs those charges are never stable, and in a larger cell the defect may not keep them.", "O₂ is taken as no richer than at 1000 K and 1 bar, and all else is at 0 K. With the Fermi level less than 0.52 eV below the conduction-band bottom its energy is below zero, so it would form until it had pushed the Fermi level back."], "on_the_method": {"known_error": "This sort of defect wasn't checked systematically, but donors' levels deeper than 0.1 eV were 0.4 eV from measured ones on average, and anion vacancies' 0.6 eV; formation energies were 0.5 eV off for Schottky and Frenkel pairs, nearly all in halides, and a like calculation of neutral oxygen vacancies was 0.8 eV off."}}, "run_times": {"this_property": ["Our DFT code, r²SCAN single point, 2 runs (7 atoms): 6 s (75 k-points) and 7 s (243 k-points) on 4 vCPUs (Intel Xeon Platinum 8488C).", "Our DFT code, r²SCAN single point with band energies, 5 runs (7 atoms, 75 k-points): from 4 s (bands at 5 k-points) to 8 s (bands at 55 k-points) on 4 vCPUs, summing to 29 s.", "Our DFT code, HSE06 single point with band energies (7 atoms, 147 k-points, bands at 2 k-points): 58 s on 16 vCPUs (AMD EPYC).", "Our DFT code, r²SCAN single point with band energies (7 atoms, 147 k-points, bands at 4 k-points): 7 s on 4 vCPUs (AMD EPYC).", "Our DFT code, r²SCAN DFPT Γ-point phonons, permittivity and Born charges with their ground state (7 atoms, 100 k-points, 600-point k-mesh for the density and further k-points of its own for the field's response): 37 s on 16 vCPUs (AMD EPYC).", "pydefect, finite-size charge corrections, 28 runs: 2 to 4 s each on 4 vCPUs (AMD EPYC), summing to 66 s.", "Its runs, timed or not, include those on the perfect crystal, and any on an element, but not those behind its hull of competing phases."]}}